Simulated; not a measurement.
{"formula": "FeUBr6", "space_group": "C2/m", "property": "effective masses", "method": {"name": "r²SCAN+U+rVV10 without spin–orbit coupling or phonons, as the bare bands' conductivity masses, averaged over each edge's carriers at 300 K", "program": "The DFT code and BoltzTraP2 26.3.1"}, "notes": ["A carrier's mass is the harmonic mean over directions.", "The distance to the next band is the least at one k-point, among the states within 0.1 eV of the edge.", "The moments are held in their order, which a real crystal may have lost at 300 K. Another order, even of nearly the same energy, can halve or double a heavy mass.", "Values are capped at 50 mₑ. A heavier mass is only rough, and the interpolation's noise can make it far too light.", "These masses can depend strongly on the U, and with the same U two codes differed by a quarter in one of our tests. Real carriers in such a crystal may hop as small polarons, which are left out.", "In reality an actinide's 5f bands are much changed by spin–orbit coupling and by correlation, which are left out, so the figures for any edge that is made of them are only a rough guide.", "The remaining notes are on the crystal's structure and ground state.", "A partly filled 5f shell has several states in r²SCAN, and a calculation can end in one that is up to 0.1 eV per atom above the lowest, with another gap and another ranking of the magnetic orders.", "The ground state's moments on uranium are the spins alone, without the orbital moments that spin–orbit coupling brings. The real moments on uranium, and their order, may be quite different, or they may vanish.", "r²SCAN puts the filled 5f levels of uranium too high and the empty ones too low, so the real gap may be much wider than r²SCAN's, as it was by 1.5 to 2 eV in our tests of three dioxides.", "With spin–orbit coupling a gap in r²SCAN+U+rVV10 is usually too narrow, so it needn't be nearer the real one than the gap without.", "r²SCAN+U+rVV10 can choose the wrong magnetic order, or give one to a crystal that really has none."], "caution": "Some of these results are doubtful; see the notes after them.", "values": {"electron_mass_mₑ": 11, "electron_masses_by_direction_mₑ": {"along [101]": 3.6, "along [10−1]": "over 50", "along b": "over 50"}, "electron_mass_within_layers_mₑ": 7.1, "electron_density_of_states_mass_mₑ": 12, "effective_density_of_conduction_states_at_300_K_per_cm3": 1e+21, "distance_to_the_next_conduction_band_of_its_spin_eV": 0.06, "hole_mass_mₑ": 38, "hole_masses_by_direction_mₑ": {"at 15° from [101]": 26, "at 15° from [10−1]": 26, "along b": "over 50"}, "hole_mass_within_layers_mₑ": 26, "hole_density_of_states_mass_mₑ": 13, "effective_density_of_valence_states_at_300_K_per_cm3": 1.2e+21, "distance_to_the_next_valence_band_of_its_spin_eV": 0.01}, "structure": {"cell": {"a": 6.645, "b": 11.754, "c": 6.644, "beta": 108.94}, "sites": [["Fe", "2a", 0, 0, 0], ["U", "2d", 0, 0.5, 0.5], ["Br", "4i", 0.243, 0, 0.7593], ["Br", "8j", 0.2379, 0.1622, 0.2404]], "relaxed_in": "r²SCAN+U+rVV10 (U = 2.5 eV on Fe)", "starting_structure": "a calculated one from the Alexandria database"}, "ground_state": {"method": "r²SCAN+U+rVV10", "program": "dft", "energy_above_hull_meV_per_atom": 51, "magnetic_order": "antiferromagnetic", "kind_of_order_is_decided_in_this_method": false}, "notes_on_the_results": {"notes": ["Electrons: 3.62 mₑ along [101], 170 along [10−1] and 1100 along b, with a harmonic mean of 10.6. Within the layers the mass runs from 3.62 mₑ along [101] to 170 along [10−1], with a harmonic mean of 7.09, or 6.75 with the heavier counted as 50. Their density-of-states mass, with all bands and valleys, is 12.0 mₑ. At the edge's own wavevector, the next band of its spin lies 0.15 eV higher. Among the states within 0.1 eV of the edge, that vertical distance falls to about 0.06 eV.", "Holes: 25.6 mₑ at 15° from [101], 26.5 at 15° from [10−1] and 560 along b, with a harmonic mean of 38.2. Within the layers the mass runs from 25.6 mₑ at 15° from [101] to 26.5 at 15° from [10−1], with a harmonic mean of 26.1. Their density-of-states mass, with all bands and valleys, is 13.0 mₑ. At the edge's own wavevector, the next band of its spin lies 0.20 eV lower. Among the states within 0.1 eV of the edge, that vertical distance falls to about 0.01 eV.", "The gap of these bands, 1.00 eV, is well under HSE06's, 2.88, so their edges may be other states than the real ones, or have other shapes.", "The magnetic cell is twice as large as the crystal's primitive cell. That folds the bands, so the next band can be the same one, brought from another wavevector.", "The remaining notes are on the crystal's structure and ground state.", "The magnetic order is undecided, since the lowest states are too close to rank with confidence."], "on_the_method": {"known_error": "We have no test on magnets or on bands as narrow as its electrons' and holes', whose masses depend strongly on the functional and the U, and whose real carriers often hop as small polarons."}}, "run_times": {"this_property": ["r²SCAN+U+rVV10 single point with band energies, 5 runs (16 atoms, 96 k-points, spin-polarised): from 29 s (bands at 63 k-points) to 15 min (bands at 320 k-points) on 16 vCPUs, summing to 23 min.", "BoltzTraP2, band interpolation and Boltzmann transport (16 atoms, 10 bands, 285 irreducible k-points): 3 s on 4 vCPUs (AMD EPYC).", "Together these used 6.3 vCPU-hours."]}}